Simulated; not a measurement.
{"film": "amorphous In–Ga–Zn oxide (In:Ga:Zn = 4:1:1)", "defect": "an added water molecule", "series": "Water molecules in amorphous In–Ga–Zn oxide (In:Ga:Zn = 4:1:1), from site to site", "method": "Plane-wave PAW DFT in our DFT code, at the one k-point (¼, ¼, ¼) and at the film's own fixed lattice. r²SCAN found the structures, with the middle of a smooth cutoff at 330 eV in the searches and then at 540 eV. HSE06, DD-PBE0 and HISS are single points at those structures, at 510 eV. DD-PBE0 has 1/ε∞ = 0.257 of exact exchange, by the film's calculated ε∞, and HISS is a double range-separated hybrid. An even number of electrons was relaxed without spin, and then tested for a lower magnetic state in r²SCAN, but not in the hybrids. \"HSE06, relaxed\" is no single point, but has each structure converged again in HSE06. At each charge DFT relaxed starting structures about the site. Where a first round of those gave a form of the wanted sort, with an even number of electrons, a learned potential proposed more. The lowest form of that sort was taken, which needn't be the lowest in the cell. Where hops were searched, it then settled, step by step, into any lower minimum that it reaches with its charge kept, either over less than 0.2 eV or, if that minimum is no hop away, by a way no higher than its lowest hop. The film wasn't annealed about it. Only the neutral molecule was searched, whole or split into two hydroxyls. For those, each H in turn was also tried on every O within 6 Å of the chosen one, so they needn't be neighbours. The first starts lay within about 3.5 Å of the chosen O, and were followed wherever they relaxed to. No dispersion correction was added, which would lower a molecule's energy in the film. Its turning and rattling are treated as harmonic vibrations, which is crude in a wide void. A formation energy counts from the free molecule at rest. The edges are from a 2×2×2 mesh through Γ. Electrons that spread over more than a quarter of the atoms are the band's, and give no value. Atoms' charges and spins, lengths and harmonic wavenumbers are r²SCAN's, the last with all but the defect's own atoms held. A free energy adds the ideal gases, those atoms' modes and an O₂'s spin states, less the chosen O's three modes for each O of the film that those atoms include or replace, and no other change in the film's vibrations or edges. To see whether the glass itself had relaxed, each of r²SCAN's forms was undone and relaxed, which can miss a gain. A form one hop away wasn't, and may include one. It's the end of a hop that was recorded, and others may end lower. In, Ga and Zn count as bonded to O, F or N within 2.65, 2.35 and 2.5 Å, and to Cl within 0.35 more. Two anions are bonded within 2.1 Å, or 2.3 with Cl. A metal's count of O leaves out an added O₂. Its bond to O is broken or made if it passes that length by 0.15 Å on both sides. Coordinates are in Å from the middle of the defect's anions, or from the O that has most of a lone hole, as are a form's distances to the chosen site and to other forms. The film's change leaves out any atom that is added or taken out, with its bonds.", "film's_making": "The film is modelled by 7 cubic, periodic and stoichiometric cells of 174 atoms, with no surface and no hydrogen of their own. A learned potential cooled each from a melt, at 10 K/ps from 1,900 to 700 K, at no pressure. 1 more of this film's cells was dropped for beginning to crystallise. r²SCAN relaxed the cells to zero pressure, though a cube keeps a shear stress of about 1 GPa, and aged them: it put a vacancy (neutral, and +2) or a proton at each O, or a hydride beside each metal atom, relaxed, undid that and relaxed again, and kept any form that was over 0.04 eV lower with no O–O or metal–metal bond. A wider search can still find lower ones. A sputtered or ALD film isn't made so, and its structure may differ.", "known_errors": "At 30 sites of ten such defects in three compositions, r²SCAN's search was repeated with up to twice the starts and other random shakes. Of their 55 forms, 51 kept their energy within 0.05 eV. The other four differed by 0.3 to 0.5 eV (20 to 35% of r²SCAN's mean gap), two each way, so a search can miss a lower form. In cells four times as large, relaxed again in r²SCAN at the lower cutoff and with no new search, 55 formation energies moved by 0.13 eV, and 39 levels by 0.12 (root mean squares; both about 9% of that gap). Those of charged added O, of two holes and of two trapped electrons moved by up to 0.5. At the same structures, 16 r²SCAN levels differed in VASP by 0.04 eV, and 47 formation energies by 0.08 (root mean squares; 3 and 6% of that gap).", "lab_check": "No energy or level of this defect in an amorphous film was compared with a measurement, so those and their trends with composition are unchecked. In crystals, the enthalpies of making Zn(OH)₂, GaOOH and In(OH)₃ from their metals' oxides and water vapour were compared with measured ones, at 298 K and with r²SCAN's harmonic modes. HSE06's were 20% off (0.14 eV for each H₂O; a root mean square), within our bar of 0.2 eV, DD-PBE0's 19%, HISS's 18% and r²SCAN's 6%. HSE06's changes between metals were off by 97% of the measured changes (0.2 eV), which misses our bar of 50%, mostly as it binds GaOOH's water too weakly. The other hybrids' were about as far off, and r²SCAN's by 25%.", "cell": {"atoms": "In48 Ga12 Zn12 O102", "side_Å": 13.17, "film's_density_g/cm³": 6.37}, "site": "cell 6, site 121, an O that was chosen beside its cell's widest void", "cell's_gap_eV": {"r²SCAN": 1.11, "HSE06": 2.15, "DD-PBE0": 2.91, "HISS": 3.1, "HSE06, relaxed": 2.23}, "charges": [{"charge": "0", "starting_structures": "163", "it_is": "two hydroxyls", "its_anions": [{"atom": "O", "its_metals_(and_how_many_O_each_has)": "In at 2.06 Å (5 O), In at 2.18 Å (6 O)", "Bader_charge_e": -1.3}, {"atom": "O", "its_metals_(and_how_many_O_each_has)": "Zn at 1.98 Å (4 O), In at 2.10 Å (5 O)", "Bader_charge_e": -1.29}], "hydrogen": [{"nearest_O_Å": 1.005, "next_O_Å": 1.55, "between_those_O_Å": 2.54, "nearest_O's_metals": "In at 2.06 Å (5 O), In at 2.18 Å (6 O)", "other_H_Å": 6.831, "Bader_charge_e": 0.63}, {"nearest_O_Å": 1.002, "next_O_Å": 1.65, "between_those_O_Å": 2.64, "nearest_O's_metals": "Zn at 1.98 Å (4 O), In at 2.10 Å (5 O)", "other_H_Å": 6.831, "Bader_charge_e": 0.63}], "from_the_chosen_site_Å": 2.59, "film's_change": {"furthest_move": "In by 1.95 Å", "move_over_0.5_Å": "3 In, 1 Zn and 3 O", "bonds_broken": "5 In–O", "bonds_made": "3 In–O"}, "atoms_within_3.5_Å_xyz": "O 0.51 0.14 0.06; Ga 0.38 -0.93 1.60; In -1.00 1.60 0.06; In 0.91 -0.64 -2.07; O -1.51 0.63 2.10; H -2.33 -0.79 -1.33; O -2.77 0.52 -0.43; O -1.24 -1.83 1.88; O 1.55 -2.24 1.08; O -0.04 1.03 -2.75; In 2.73 1.20 0.09; O 2.86 -0.16 -1.43; O 2.10 1.47 2.03; O -2.10 -1.47 -2.03; O 0.48 -2.66 -2.02", "its_own_atoms'_wavenumbers_cm⁻¹": [2973, 2875, 1185, 1164, 952, 926, 539, 498, 381, 346, 214, 200], "formation_energy_eV": {"r²SCAN": -2.03, "HSE06": -1.93, "DD-PBE0": -1.96, "HISS": -2.32, "HSE06, relaxed": -1.89}, "to_add_for_a_free_energy_eV": {"against": "0.01 bar of H₂O"}, "lowest_form_of_the_other_sort": {"it_is": "a whole molecule", "its_anions": [{"atom": "O", "its_metals_(and_how_many_O_each_has)": "In at 2.22 Å (5 O)", "Bader_charge_e": -1.27}], "hydrogen": [{"nearest_O_Å": 1.022, "next_O_Å": 1.5, "between_those_O_Å": 2.48, "nearest_O's_metals": "In at 2.22 Å (5 O)", "other_H_Å": 1.593, "Bader_charge_e": 0.64}, {"nearest_O_Å": 0.98, "next_O_Å": 1.94, "between_those_O_Å": 2.79, "nearest_O's_metals": "In at 2.22 Å (5 O)", "other_H_Å": 1.593, "Bader_charge_e": 0.64}], "from_the_chosen_site_Å": 2.16, "film's_change": {"furthest_move": "O by 0.51 Å", "move_over_0.5_Å": "1 O", "bonds_broken": "1 In–O"}, "atoms_within_3.5_Å_xyz": "O 0.00 0.00 0.00; H 0.63 0.74 0.09; H 0.48 -0.70 -0.57; In -0.17 -1.34 1.76; O 0.82 -2.04 -1.14; O 1.87 1.87 -0.90; O 2.60 0.04 1.44; O -0.22 0.34 2.97; O 0.06 2.91 0.86; O -2.69 0.34 1.36; In -1.52 1.91 1.92; O -1.83 -2.41 0.92; In -1.04 -2.83 -1.01; O -2.60 0.99 -2.07; Ga 1.99 1.22 -2.59", "its_own_atoms'_wavenumbers_cm⁻¹": [3485, 2638, 1618, 1029, 727, 654, 345, 273, 209], "formation_energy_eV": {"r²SCAN": -0.94, "HSE06": -0.69, "DD-PBE0": -0.72, "HISS": -0.89, "HSE06, relaxed": -0.67}, "to_add_for_a_free_energy_eV": {"against": "0.01 bar of H₂O", "100 °C": 0.83}}}], "two_hydroxyls_over_the_whole_molecule_eV": {"r²SCAN": -1.1, "HSE06": -1.24, "DD-PBE0": -1.25, "HISS": -1.43, "HSE06, relaxed": -1.23}, "notes": ["At charge 0, the film doesn't go back once the defect is undone, but in r²SCAN stays 0.17 eV over where it began."], "note_on_the_runs": "A run of rough relaxations has up to four, with the time of all and the steps of the longest.", "run_times": ["rough r²SCAN relaxations of a search, in our DFT code, 45 runs (174 to 177 atoms): 119 to 3,928 s each on 4 vCPUs (AMD EPYC, Intel Xeon).", "relaxations with a learned potential, and not DFT (177 atoms): 8 s on one shared H100.", "r²SCAN relaxation and single point, in our DFT code, 4 runs (174 to 177 atoms): 170 to 290 s each on 8 vCPUs (AMD EPYC).", "single points in HSE06, DD-PBE0, HISS, with the search for lower states, in our DFT code, 2 runs (177 atoms): 775 to 2,108 s each on 16 vCPUs (AMD EPYC, Intel Xeon).", "HSE06 relaxation and single point, in our DFT code, 2 runs (177 atoms): 1,304 to 1,678 s each on 16 vCPUs (Intel Xeon).", "r²SCAN force constants by finite differences, in our DFT code, 3 runs (174 to 177 atoms): 661 to 817 s each on 8 vCPUs (AMD EPYC, Intel Xeon).", "the molecule H₂O in each method, with its modes, in our DFT code (3 atoms): 562 s on 8 vCPUs (Intel Xeon).", "rough r²SCAN relaxations of a search, in our DFT code (174 atoms): 61 s on 8 vCPUs (AMD EPYC).", "single points in HSE06, DD-PBE0, HISS, with the search for lower states, in our DFT code (174 atoms): 40 s on one H200.", "HSE06 relaxation and single point, in our DFT code (174 atoms): 30 s on one H200.", "single points in r²SCAN, HSE06, DD-PBE0, HISS, with the search for lower states, in our DFT code (174 atoms): 136 s on one H200.", "single points in HSE06, with the search for lower states, in our DFT code (174 atoms): 39 s on one H200."]}